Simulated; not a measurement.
{"title": "Ga in place of Si, by its depth in H-covered Si(110)", "sort": "surface segregation", "process": "epitaxy on Si from the vapour, or its doping, pretreatment or contamination", "equation": "Ga (deep) + Si (shallow) → Ga (shallow) + Si (deep)", "surface": "H-covered Si(110): unreconstructed. Each dangling bond bears H.", "series": [{"series": "surface segregation, as the dopant changes (crystal: Si; face: (110); cover: H)", "what_changes": "the dopant", "here": "Ga"}, {"series": "surface segregation, as the face changes (dopant: Ga; crystal: Si; cover: H)", "what_changes": "the face", "here": "(110)"}, {"series": "surface segregation, as the crystal changes (dopant: Ga; face: (110); cover: H)", "what_changes": "the crystal", "here": "Si"}, {"series": "surface segregation, as the cover changes (dopant: Ga; crystal: Si; face: (110))", "what_changes": "the cover", "here": "H"}], "method": {"slab": "The slab has 9 atomic layers, and was built at the bulk's r²SCAN+rVV10 lattice constants. Its lowest layer is held, as is the underside's ending of H. The top's reconstruction and cover were chosen, and weren't tested against others. The dopant was relaxed from the lattice's sites. No other form, such as an interstitial, was searched for. For this record DFT relaxed all but the 24 held atoms of the slab's 132 (GaSi₁₀₇H₂₄), in a periodic cell of 11.53 by 10.87 Å at 90° (1.25 nm²) that is 30 Å high. Any DFT that went into making the slab beforehand, as for its lattice constants, was done in our DFT code, another plane-wave PAW code.", "dft": "Plane-wave PAW DFT in VASP 6.6.1, with a cutoff of 500 eV, a 2×2 mesh of k-points shifted from Γ by 0.5 and 0.5 of a step, Gaussian smearing of 0.02 eV and a dipole correction. Each gas is one molecule in a box, at the same cutoff. The PAW datasets are VASP's Ga_d, H_GW and Si, whose projectors are applied in real space on slabs. Structures were converged on r²SCAN+rVV10's own forces, to 0.03 eV/Å unless a doubt says otherwise, by our optimiser, in which a learned potential only chooses the next point. Each energy is then a single point from a fresh start, with its total moment held at a whole number. Where a closed shell on a slab had orbitals that polarise easily, or a narrow gap, a start with opposed moments was tried too, and a triplet if that won, if the gap was narrow or, in r²SCAN+rVV10, if one atom had filled and empty levels close together. A molecule with a small gap was tried at other total moments. Other methods began from r²SCAN+rVV10's moments, and on a slab kept an open shell's total. The lowest state is given, and that search can miss a lower one. The values in HSE06-D3(BJ), rev-vdW-DF2 and RPBE are such single points on r²SCAN+rVV10's structures, and not those methods' own minima or saddles. RPBE has no dispersion term, so can put a state that dispersion binds, as it does a large adsorbed molecule, far too high. Short launches in RPBE start each run, seed its spins, and print the charges of r²SCAN+rVV10's orbitals, which they then hold still. Their energies and forces, of which VASP can warn, aren't used.", "search": "Each slab was relaxed by DFT from the built lattice, with no search for rebuilt forms, so a lower form may exist."}, "known_errors": ["This sort of step missed our check against measurements. Against 6 measured segregation enthalpies on Si(001) and Ge(001), r²SCAN+rVV10 was off by 0.29 eV on average (53% of their mean size), and too low in 4. On the same structures the error was 0.30 eV (53%) in HSE06-D3(BJ), 0.26 eV (47%) in rev-vdW-DF2, 0.28 eV (51%) in RPBE. Of 9 differences over 0.3 eV between those cases, r²SCAN+rVV10 had the right sign in 8, and was off by 0.39 eV (72%) on average. The references are all one laboratory's, from growth that may not have reached equilibrium, and no compound was checked. These checks, and any counts of repeated searches, are from calculations in our DFT code, another code. On our DFT code's structures for 81 cases, VASP's barriers and energies differed from that code's by a mean 0.016 eV in r²SCAN+rVV10 (1.4% of their mean size), by 0.009 eV or less in HSE06-D3(BJ) and RPBE (under 1%), and by 0.031 eV in rev-vdW-DF2 (3%). In the 38 quickest of 64 cases that were repeated whole, r²SCAN+rVV10's values differed by a median 0.013 eV (1%). But three of those searches ended with another path or site, and had values up to fourfold, or 1.5 eV, apart.", "In our DFT code, a finer k-mesh moved barriers and reaction energies by under 0.01 eV on average (under 1%), and by 0.17 eV at most.", "Segregation energies can depend more on the k-mesh than that average, where the dopant gives a carrier. A dopant can also give its carrier to the surface's own states, and its energy then needn't have levelled off by the deep reference's layer. Those tests were in our DFT code.", "Energies are electronic ones, extrapolated to no smearing, with no zero-point, thermal or entropy terms and no spin–orbit coupling. They hold for this slab and coverage, and the slab's size wasn't varied for this case."], "values": [{"quantity": "segregation energy to the top atomic layer", "definition": "The neutral slab's energy with the Ga atom there, less that with it in the sixth atomic layer, so it's negative where the shallower site is favoured. There is one Ga atom to 125 Å² of the face, so neither state is the dilute bulk's. In a covered site the Ga atom starts bonded to that site's H.", "eV": {"r²SCAN+rVV10": 0.41, "HSE06-D3(BJ)": 0.41, "rev-vdW-DF2": 0.33, "RPBE": 0.35}, "agreement": "The slab's 3 methods with dispersion agree on the sign, and span 0.08 eV, or 20% of r²SCAN+rVV10's value. RPBE, without dispersion, has the same sign as r²SCAN+rVV10."}, {"quantity": "segregation energy to the second atomic layer", "definition": "As for the value before, at this site.", "eV": {"r²SCAN+rVV10": 0.08, "HSE06-D3(BJ)": 0.09, "rev-vdW-DF2": 0.06, "RPBE": 0.06}, "agreement": "The slab's 3 methods with dispersion agree on the sign, and span 0.03 eV. RPBE, without dispersion, has the same sign as r²SCAN+rVV10."}, {"quantity": "segregation energy to the third atomic layer", "definition": "As for the value before, at this site.", "eV": {"r²SCAN+rVV10": 0.03, "HSE06-D3(BJ)": 0.03, "rev-vdW-DF2": 0.03, "RPBE": 0.02}, "agreement": "The slab's 3 methods with dispersion agree on the sign, and span 0.00 eV."}, {"quantity": "segregation energy to the fourth atomic layer", "definition": "As for the value before, at this site.", "eV": {"r²SCAN+rVV10": 0.0, "HSE06-D3(BJ)": 0.0, "rev-vdW-DF2": -0.01, "RPBE": -0.01}, "agreement": "The slab's 3 methods with dispersion span 0.01 eV."}, {"quantity": "segregation energy to the top atomic layer, with that site's H gone to the gas as ½ H₂", "definition": "The energy of the slab with a bare Ga atom in its top layer and of half a H₂ molecule, less that of the wholly covered slab with the Ga atom in the sixth atomic layer.", "eV": {"r²SCAN+rVV10": -0.13, "HSE06-D3(BJ)": -0.41, "rev-vdW-DF2": -0.12, "RPBE": -0.23}, "agreement": "The slab's 3 methods with dispersion agree on the sign, and span 0.29 eV, or 223% of r²SCAN+rVV10's value. RPBE, without dispersion, has the same sign as r²SCAN+rVV10."}], "notes": ["HSE06-D3(BJ)'s values, and any that build on them, are less sure for the state “Ga in the top atomic layer”, the state “Ga in the second atomic layer”, the state “Ga in the third atomic layer”, the state “Ga in the fourth atomic layer” and the state “Ga in the sixth atomic layer”, where r²SCAN+rVV10's gap is under 0.3 eV, since exact exchange on so few k-points can open a false gap.", "HSE06-D3(BJ)'s exact exchange is on VASP's coarser grid (PRECFOCK = Fast). "], "states": {"about": "All of these are r²SCAN+rVV10's, unless a key names another method. An atom's number is its place in the cell, and a bonded neighbour is any atom within about 1.3 times the sum of the covalent radii, which at a saddle can be a mere contact. An atom's moment is that within its Voronoi cell. A slab's gap and edges are those of the whole thin slab at its k-points, surface states and underside included, so they aren't the material's own. Those points omit Γ, so they can overstate even the slab's gap, and serve only to compare states. Where a molecule has no bound empty level, its LUMO is a state of its box. The dipole is the whole cell's, and is positive where its positive end is on top. Bader's charges are left out where their basins were doubtful, and on a slab with covalent bonds between like atoms, where their signs can mislead. Hirshfeld's are on another scale, and are usually several times smaller. ", "each": [{"state": "Ga in the top atomic layer", "formula": "GaSi₁₀₇H₂₄", "forms_relaxed_by_dft": 1, "bonded_neighbours_Å": {"Ga5": "H131 1.56, Si2 2.42, Si3 2.42, Si17 2.42"}, "hirshfeld_charges_e": {"Ga5": 0.04}, "moments_muB": {"cell": 1.0}, "gap_eV": {"r²SCAN+rVV10": 0.06, "HSE06-D3(BJ)": 0.14}, "band_edges_from_the_vacuum_eV": {"HSE06-D3(BJ)": {"highest_filled": -5.56, "lowest_empty": -5.42}}, "dipole_e_Å": -0.33, "positions_Å": "Si2 3.84 1.33 22.62; Si3 7.69 1.33 22.62; Ga5 5.76 2.78 22.78; Si17 5.76 4.04 20.72; H131 5.77 3.71 24.04"}, {"state": "Ga in the second atomic layer", "formula": "GaSi₁₀₇H₂₄", "forms_relaxed_by_dft": 1, "bonded_neighbours_Å": {"Ga17": "Si5 2.39, Si29 2.39, Si21 2.40, Si20 2.40"}, "hirshfeld_charges_e": {"Ga17": 0.0}, "moments_muB": {"cell": 1.0}, "gap_eV": {"r²SCAN+rVV10": 0.06, "HSE06-D3(BJ)": 0.14}, "band_edges_from_the_vacuum_eV": {"HSE06-D3(BJ)": {"highest_filled": -5.39, "lowest_empty": -5.24}}, "dipole_e_Å": -0.22, "positions_Å": "Si5 5.76 2.62 22.69; Ga17 5.76 4.03 20.76; Si20 3.84 5.46 20.67; Si21 7.69 5.46 20.67; Si29 5.77 2.72 18.75"}, {"state": "Ga in the third atomic layer", "formula": "GaSi₁₀₇H₂₄", "forms_relaxed_by_dft": 1, "bonded_neighbours_Å": {"Ga29": "Si17 2.38, Si41 2.38, Si26 2.39, Si27 2.39"}, "hirshfeld_charges_e": {"Ga29": -0.01}, "moments_muB": {"cell": 1.0}, "gap_eV": {"r²SCAN+rVV10": 0.05, "HSE06-D3(BJ)": 0.12}, "band_edges_from_the_vacuum_eV": {"HSE06-D3(BJ)": {"highest_filled": -5.29, "lowest_empty": -5.17}}, "dipole_e_Å": -0.14, "positions_Å": "Si17 5.76 4.09 20.72; Si26 3.83 1.34 18.73; Si27 7.70 1.34 18.73; Ga29 5.76 2.74 18.76; Si41 5.76 4.08 16.80"}, {"state": "Ga in the fourth atomic layer", "formula": "GaSi₁₀₇H₂₄", "forms_relaxed_by_dft": 1, "bonded_neighbours_Å": {"Ga41": "Si29 2.37, Si53 2.38, Si45 2.39, Si44 2.39"}, "hirshfeld_charges_e": {"Ga41": -0.01}, "moments_muB": {"cell": 1.0}, "gap_eV": {"r²SCAN+rVV10": 0.05, "HSE06-D3(BJ)": 0.12}, "band_edges_from_the_vacuum_eV": {"HSE06-D3(BJ)": {"highest_filled": -5.2, "lowest_empty": -5.08}}, "dipole_e_Å": -0.07, "positions_Å": "Si29 5.77 2.71 18.78; Ga41 5.77 4.06 16.83; Si44 3.83 5.46 16.81; Si45 7.71 5.46 16.82; Si53 5.77 2.72 14.87"}, {"state": "Ga in the sixth atomic layer", "formula": "GaSi₁₀₇H₂₄", "forms_relaxed_by_dft": 1, "bonded_neighbours_Å": {"Ga65": "Si77 2.37, Si53 2.38, Si69 2.39, Si68 2.39"}, "hirshfeld_charges_e": {"Ga65": -0.01}, "moments_muB": {"cell": 1.0}, "gap_eV": {"r²SCAN+rVV10": 0.05, "HSE06-D3(BJ)": 0.12}, "band_edges_from_the_vacuum_eV": {"HSE06-D3(BJ)": {"highest_filled": -5.11, "lowest_empty": -5.0}}, "dipole_e_Å": 0.07, "positions_Å": "Si53 5.76 2.72 14.93; Ga65 5.77 4.07 12.98; Si68 3.83 5.46 12.97; Si69 7.71 5.46 12.97; Si77 5.77 2.72 11.03"}, {"state": "Ga in the top atomic layer, without that site's H", "formula": "GaSi₁₀₇H₂₃", "forms_relaxed_by_dft": 1, "bonded_neighbours_Å": {"Ga5": "Si2 2.35, Si3 2.35, Si17 2.37"}, "hirshfeld_charges_e": {"Ga5": 0.13}, "gap_eV": {"r²SCAN+rVV10": 1.45, "HSE06-D3(BJ)": 1.86}, "band_edges_from_the_vacuum_eV": {"r²SCAN+rVV10": {"highest_filled": -4.97, "lowest_empty": -3.52}, "HSE06-D3(BJ)": {"highest_filled": -5.16, "lowest_empty": -3.3}}, "dipole_e_Å": 0.04, "positions_Å": "Si2 3.74 1.28 22.62; Si3 7.79 1.29 22.62; Ga5 5.77 2.42 22.30; Si17 5.77 4.11 20.64"}, {"state": "H₂ in the gas", "formula": "H₂", "bonded_neighbours_Å": {"H1": "H2 0.74"}, "hirshfeld_charges_e": {"H1": 0.0}, "homo_lumo_gap_eV": {"r²SCAN+rVV10": 10.86, "HSE06-D3(BJ)": 11.46}}]}, "run_times": ["r²SCAN+rVV10 relaxation in VASP, with the learned potential PET-MAD choosing the steps, 6 runs (131 to 132 atoms): 579 to 3,794 s each on 32 vCPUs (AMD EPYC, Intel Xeon).", "r²SCAN+rVV10 single point in VASP, after a rough start in RPBE, 6 runs (131 to 132 atoms): 658 to 5,431 s each on 32 vCPUs (AMD EPYC, Intel Xeon).", "r²SCAN+rVV10 relaxation of a molecule in VASP, with the learned potential PET-MAD choosing the steps (2 atoms): 67 s on 8 vCPUs (AMD EPYC).", "r²SCAN+rVV10 single point of a molecule in VASP, after a rough start in RPBE (2 atoms): 107 s on 8 vCPUs (Intel Xeon).", "rev-vdW-DF2 single point in VASP, after a rough start in RPBE, 6 runs (131 to 132 atoms): 543 to 2,085 s each on 32 vCPUs (AMD EPYC, Intel Xeon).", "RPBE single point in VASP, after a rough start in RPBE, 6 runs (131 to 132 atoms): 316 to 793 s each on 32 vCPUs (AMD EPYC, Intel Xeon).", "HSE06-D3(BJ) single point in VASP, after a rough start in RPBE, 6 runs (131 to 132 atoms): 3,274 to 29,473 s each on 32 vCPUs (AMD EPYC, Intel Xeon).", "rev-vdW-DF2 single point of a molecule in VASP, after a rough start in RPBE (2 atoms): 34 s on 8 vCPUs (AMD EPYC).", "RPBE single point of a molecule in VASP, after a rough start in RPBE (2 atoms): 19 s on 8 vCPUs (AMD EPYC).", "HSE06-D3(BJ) single point of a molecule in VASP, after a rough start in RPBE (2 atoms): 26 s on 8 vCPUs (AMD EPYC)."]}